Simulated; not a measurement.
{"formula": "C28H22Cl4N2Pt", "space_group": "P-1", "property": "orbital make-up of the electronic states", "method": {"name": "r²SCAN+rVV10, with Löwdin's projections of the states", "program": "our DFT code", "known_error": "In our tests on 61 crystals, our DFT code and VASP agreed within 0.05 eV on a centre and 1 point on a share nine times in ten, but another choice of orbitals often changes a share by 10 to 60% of itself, and typically moves a centre by 0.1 eV, or by 0.3 for an early metal's d and 0.7 for a metal's p."}, "notes": ["Our DFT code projects the states on free atoms' orbitals, made orthogonal by Löwdin's method, and our own script averages over energy, so counts and shares are approximate.", "A shell's centre is the mean energy of the middle 80% of its filled states, over all its element's atoms, and its marks are the means around their 10% and 90% points. Its count includes its share of the bonds, so a formally empty shell has one too.", "What a shell has below the lowest energy that is counted, as in the 2s bands of N, O and F, is left out, so its count can be short.", "Energies are from the valence-band top, and states are counted down to −12 eV. A shell may have gaps between its marks, so its centre is a mean and needn't be a level. Weight in a distant band can pull a mark far out, and the centre too.", "The shares of the highest filled and the lowest empty state are means over any states that are degenerate with them. Those within 0.3 eV can differ, since a flatter band nearby can outweigh that state.", "The rest of the states lies in shells that aren't named, such as most elements' outer s, or in no orbital, as between the atoms. Most metals' empty p shells aren't projected on, so their neighbours' counts and shares take in part of that weight.", "These states are calculated without spin–orbit coupling, which would split Pt 5d."], "caution": "The crystal's structure or ground state is in some doubt; see the notes after the results.", "values": {"filled_shells": {"N 2p": {"electrons_per_atom": 3.6, "centre_eV": -5.68, "lower_mark_eV": -9.7, "upper_mark_eV": -2.7}, "H 1s": {"electrons_per_atom": 0.7, "centre_eV": -5.11, "lower_mark_eV": -9.0, "upper_mark_eV": -2.5}, "Pt 5d": {"electrons_per_atom": 7.9, "centre_eV": -4.5, "lower_mark_eV": -7.4, "upper_mark_eV": -1.2}, "C 2p": {"electrons_per_atom": 2.8, "centre_eV": -4.18, "lower_mark_eV": -8.8, "upper_mark_eV": -0.5}, "Cl 3p": {"electrons_per_atom": 5.4, "centre_eV": -1.93, "lower_mark_eV": -4.9, "upper_mark_eV": -0.9}}, "shares_within_0.3_eV_of_the_valence_band_top_percent": {"C 2p": 97, "Cl 3p": 1, "H 1s": 1, "the rest": 1}, "shares_within_0.3_eV_of_the_conduction_band_bottom_percent": {"Cl 3p": 59, "Pt 5d": 35, "C 2p": 1, "the rest": 5}, "shares_of_the_highest_filled_state_percent": {"C 2p": 96, "Cl 3p": 1, "H 1s": 1, "the rest": 1}, "shares_of_the_lowest_empty_state_percent": {"Cl 3p": 58, "Pt 5d": 35, "C 2p": 1, "the rest": 5}}, "structure": {"cell": {"a": 5.779, "b": 10.859, "c": 10.995, "alpha": 90.12, "beta": 99.06, "gamma": 99.72}, "sites": [["N", "2i", 0.2791, 0.0958, 0.1012], ["H", "2i", 0.0255, 0.5601, 0.7212], ["H", "2i", 0.0377, 0.3382, 0.767], ["H", "2i", 0.0851, 0.8768, 0.606], ["H", "2i", 0.099, 0.9237, 0.3867], ["H", "2i", 0.2121, 0.7785, 0.7835], ["H", "2i", 0.2202, 0.5664, 0.0861], ["H", "2i", 0.2321, 0.3454, 0.1278], ["H", "2i", 0.2817, 0.2477, 0.5981], ["H", "2i", 0.2983, 0.2972, 0.3801], ["H", "2i", 0.4136, 0.2745, 0.8633], ["H", "2i", 0.4141, 0.8615, 0.2843], ["Pt", "1a", 0, 0, 0], ["C", "2i", 0.1909, 0.5323, 0.7634], ["C", "2i", 0.1979, 0.4076, 0.7886], ["C", "2i", 0.2234, 0.8494, 0.561], ["C", "2i", 0.232, 0.8763, 0.4381], ["C", "2i", 0.3794, 0.7569, 0.7613], ["C", "2i", 0.396, 0.6218, 0.7926], ["C", "2i", 0.3926, 0.7871, 0.6266], ["C", "2i", 0.4099, 0.3717, 0.8426], ["C", "2i", 0.3854, 0.5394, 0.1293], ["C", "2i", 0.4098, 0.8416, 0.3806], ["C", "2i", 0.392, 0.4143, 0.1538], ["C", "2i", 0.4198, 0.2198, 0.5535], ["C", "2i", 0.4354, 0.1588, 0.1604], ["C", "2i", 0.4283, 0.2471, 0.4307], ["Cl", "2i", 0.1778, 0.035, 0.8241], ["Cl", "2i", 0.156, 0.8155, 0.0308]], "relaxed_in": "r²SCAN+rVV10", "starting_structure": "a measured one from the Crystallography Open Database"}, "ground_state": {"method": "r²SCAN+rVV10", "program": "our DFT code", "energy_above_hull_meV_per_atom": 234, "magnetic_order": "none"}, "notes_on_the_results": {"notes": ["The remaining notes are on the crystal's structure and ground state.", "In our tests on crystals of molecules, so narrow a gap in r²SCAN+rVV10 was typically 25 to 40% narrower than HSE06's."]}, "run_times": {"this_property": ["Our DFT code, r²SCAN+rVV10 single point with density of states (57 atoms, 45 k-points, 300-point k-mesh for the density of states): 4.4 min on 16 vCPUs (Intel Xeon)."]}}